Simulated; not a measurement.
{"formula": "CeCd2MnO6", "space_group": "P2_1/c", "property": "Bader charges", "method": {"name": "r²SCAN+U (U = 1 eV on Ce and 1.7 eV on Mn), with Bader's analysis of the density", "program": "our DFT code", "known_error": "In our tests on over 100 crystals, our DFT code's and VASP's mean charges of an element differed by 0.01 e in the median, and by about 0.3 e at most, in perchlorates, where our DFT code's match a calculation with all the electrons."}, "notes": ["A Bader charge is not an oxidation state: in a salt it's usually smaller, and in an alloy it also counts how the atoms share the space.", "Our own script averages the atoms' charges, and gives any maximum of the density on a bond between two like atoms of a non-metal or metalloid to those atoms.", "The remaining notes are on the crystal's structure and ground state.", "In our tests on oxides, the gap in r²SCAN with a U missed measured ones by 0.5 eV on average, and was about as often too wide as too narrow.", "r²SCAN+U can choose the wrong magnetic order, or give one to a crystal that really has none."], "structure": {"cell": {"a": 5.466, "b": 5.627, "c": 9.611, "beta": 124.18}, "sites": [["Ce", "2a", 0, 0, 0], ["Cd", "4e", 0.2581, 0.0446, 0.7472], ["Mn", "2d", 0.5, 0, 0.5], ["O", "4e", 0.1625, 0.059, 0.2739], ["O", "4e", 0.2659, 0.6777, 0.052], ["O", "4e", 0.3984, 0.2172, 0.0682]], "relaxed_in": "r²SCAN+U (U = 1 eV on Ce and 1.7 eV on Mn)", "starting_structure": "a calculated one from the Alexandria database"}, "values": {"mean_charges_e": {"Ce": 2.36, "Cd": 1.3, "Mn": 2.04, "O": -1.17}, "mean_basin_volumes_Å3": {"Ce": 15.0, "Cd": 14.2, "Mn": 6.7, "O": 12.0}}, "ground_state": {"method": "r²SCAN+U", "program": "our DFT code", "energy_above_hull_meV_per_atom": 108, "magnetic_order": "antiferromagnetic"}, "run_times": {"this_property": ["Our DFT code, r²SCAN+U single point with Bader charges (20 atoms, 150 k-points, spin-polarised): 75 s on 16 vCPUs (Intel Xeon)."]}}